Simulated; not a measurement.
{"formula": "Mg4Pd5Ga", "space_group": "P4/mmm", "property": "relaxed structure and formation energy", "method": {"name": "r²SCAN", "program": "dft", "known_error": "On alloys and other crystals with few anions or none in our tests, it missed measured formation enthalpies by 0.05 eV per atom and volumes by 1.5% on average. Its competing phases and elements may have used any of our builds. Put on one zero, their energies agreed within 0.13 meV per atom in nine of ten, but about one magnetic run in fifty ended in another state."}, "notes": ["A learned potential took the relaxation's first steps, and DFT finished it. No distortion of lower symmetry was looked for, except any that an order of spins or orbitals brings, so the crystal may be unstable against one.", "The hull is built from a list of measured and predicted phases of these elements, in the same method. Most of those were relaxed by a learned potential and then loosely by DFT, which in a few left the potential's cell as it was.", "In our tests the cohesive energies of 22 transition metals missed by 0.4 eV per atom on average, and a compound carries its elements' errors in proportion.", "The states at the Fermi level are averaged over about 0.1 eV.", "A label such as Mg1 counts that element's sites, in the structure's order.", "The formation energy is relative to hcp Mg, fcc Pd (ferromagnetic in r²SCAN, unlike the real metal; the moments lower that metal by about 10 meV per Pd atom) and α-Ga.", "Our list of phases has no other structure of this formula, so none was compared."], "values": {"formation_energy_eV_per_atom": -0.704, "energy_above_hull_meV_per_atom": 15, "cohesive_energy_eV_per_atom": 3.72, "band_gap_eV": 0.0, "states_at_fermi_level_per_eV_per_atom": 0.37, "unenhanced_sommerfeld_coefficient_mJ_per_K2_per_mol_of_atoms": 0.86, "density_g_per_cm3": 7.51, "volume_Å3_per_atom": 15.46, "magnetic_order": "none", "dimensions_of_bonding": 3, "is_polar": false, "nearest_neighbours_Å": {"Pd–Ga": 2.62, "Mg–Pd": 2.73}, "neighbours": {"Mg1": "8 Pd at 2.74 Å and 4 Mg at 3.08 Å", "Mg2": "8 Pd (4 at 2.73 and 4 at 2.78 Å) and 4 Mg at 3.08 Å", "Pd1": "8 Mg at 2.74 Å and 4 Pd at 3.08 Å", "Pd2": "8 Mg (4 at 2.73 and 4 at 2.74 Å) and 4 Pd at 3.08 Å", "Pd3": "4 Ga at 2.62 Å, 4 Mg at 2.78 Å and 5 Pd (1 at 2.93 and 4 at 3.08 Å)", "Ga": "8 Pd at 2.62 Å and 4 Ga at 3.08 Å"}, "shortest_distances_of_other_pairs_Å": {"Mg–Ga": 3.19}, "lowest_mixture_of_other_formulas": [{"formula": "Mg5Pd6Ga", "space_group": "Immm", "share_of_atoms": 0.6, "formation_energy_eV_per_atom": -0.721, "structure_is_from": "Alexandria"}, {"formula": "Mg3Pd4Ga", "space_group": "I4/mmm", "share_of_atoms": 0.4, "formation_energy_eV_per_atom": -0.717, "structure_is_from": "Alexandria"}], "energy_above_that_mixture_meV_per_atom": 15}, "structure": {"cell": {"a": 3.078, "c": 16.317}, "sites": [["Mg", "2g", 0, 0, 0.1019], ["Mg", "2g", 0, 0, 0.3043], ["Pd", "1c", 0.5, 0.5, 0], ["Pd", "2h", 0.5, 0.5, 0.2037], ["Pd", "2h", 0.5, 0.5, 0.4102], ["Ga", "1b", 0, 0, 0.5]], "relaxed_in": "r²SCAN", "before_relaxation": {"source": "a calculated one from the Alexandria database", "space_group": "P4/mmm", "cell": {"a": 3.184, "c": 15.661}, "sites": [["Mg", "2g", 0, 0, 0.101], ["Mg", "2g", 0, 0, 0.3026], ["Pd", "1c", 0.5, 0.5, 0], ["Pd", "2h", 0.5, 0.5, 0.2024], ["Pd", "2h", 0.5, 0.5, 0.4081], ["Ga", "1b", 0, 0, 0.5]]}}, "notes_on_the_results": {"notes": ["No lower state came from starting with parallel spins."]}, "run_times": {"relaxation_and_ground_state": ["The learned potential PET-MAD, first guess at the structure, which DFT may not use (10 atoms): 18 s on 4 vCPUs (AMD EPYC).", "r²SCAN single point, 5 runs (10 atoms): from 9 s (50 k-points, spin-polarised) to 19 s (576 k-points) on 4 vCPUs (AMD EPYC), summing to 73 s.", "r²SCAN relaxation (10 atoms, 288 k-points, 13 steps): 17 s on 16 vCPUs (AMD EPYC).", "r²SCAN single point with band energies (10 atoms, 324 k-points, bands at 162 k-points): 11 s on 16 vCPUs (AMD EPYC).", "Together these used 14 vCPU-minutes."]}}